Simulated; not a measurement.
{"formula": "ZrCrPt6", "space_group": "P4/mmm", "property": "magnetocrystalline anisotropy and orbital moments", "method": {"name": "r²SCAN with spin–orbit coupling, in the projected form, by second variation, summed by tetrahedra", "program": "dft", "known_error": "On 20 ferromagnetic metals in our tests, given their measured structures and orders, it had the measured easy direction for 16 and the anisotropy constant within a factor of two for 10, but another order can reverse its sign. r²SCAN has no unique form for spins that can tilt. On 60 random magnets with small cells, in the DFT code but with smearing, older PAW data and coarser k-meshes, the spin–orbit part in its multicollinear form, which we trust less, differed from the projected form's by a median of 21%, and had the other sign for 6. In the projected form, second variation came within 10% of self-consistent runs for 56 of the 58 of those that had both."}, "notes": ["In the calculated order, spins are parallel out to 5.61 Å, and opposed in 1/3 of the Cr–Cr pairs at 7.93 Å and in half at 8.87 Å. The real crystal's pattern can be another.", "The anisotropy is for 0 K, and includes the dipolar energy. We haven't tested the orbital moments against measurements.", "An element's sites are numbered as they come in the structure.", "The remaining notes are on the crystal's structure and ground state.", "r²SCAN puts the magnetic metals Cr, Fe and Co too low in energy beside many of their compounds, so one that has been made can seem unstable, most of all where that element is among its competing phases.", "r²SCAN can give a metal moments that are too large, or that the real one lacks, and can choose the wrong order."], "caution": "Some of these results are doubtful; see the notes after them.", "values": {"anisotropy_constant_MJ_per_m3": -0.49, "anisotropy_energy_meV_per_magnetic_atom": -0.38, "easy_plane_at_right_angles_to": "c", "direction_is_clear_of_the_k_point_error": true, "orbital_moments_μB": {"spins along c": {"Cr": 0.074, "Pt2": 0.064}, "spins along [110]": {"Cr": 0.083, "Pt2": 0.045}}}, "structure": {"cell": {"a": 3.965, "c": 7.939}, "sites": [["Zr", "1a", 0, 0, 0], ["Cr", "1b", 0, 0, 0.5], ["Pt", "1c", 0.5, 0.5, 0], ["Pt", "1d", 0.5, 0.5, 0.5], ["Pt", "4i", 0, 0.5, 0.2537]], "relaxed_in": "r²SCAN", "starting_structure": "a calculated one from the Alexandria database"}, "ground_state": {"method": "r²SCAN", "program": "dft", "energy_above_hull_meV_per_atom": 9, "magnetic_order": "antiferromagnetic", "kind_of_order_is_decided_in_this_method": false}, "notes_on_the_results": {"notes": ["Spin–orbit coupling is added to the collinear state by second variation. In r²SCAN the spin moments within atomic spheres are Cr ±3.37 μB.", "The spins lie in the plane at right angles to c. Along c they cost 0.384 meV per magnetic atom more, so K = −0.49 MJ/m³, to within about 0.17 from the k-points and how they are summed.", "In meV per magnetic atom, the energy along [110] less that along c is made of −0.054 from spin–orbit coupling in second variation with smearing, −0.262 from removing the smearing and −0.068 from the dipolar fields between the atoms (without a sample's shape). Half the change in each element's spin–orbit energy is Zr −0.016, Cr +0.086, Pt −0.198. That splits what two elements cause together equally between them, and would add up to the first part if second order were exact. Here the shares add up to −0.128, which is far from it, so they are at best a rough guide to which element causes the anisotropy.", "Orbital moments are means over a site's atoms, projected on orthogonalised (Löwdin) atomic orbitals, in second variation, and positive where parallel to the atom's spin.", "The elements' parts add up to far more than the first part, as second order isn't enough, so second variation may be far off a self-consistent result.", "The dipolar part is summed over the spin density of the run without spin–orbit coupling. It leaves out each atom's field on itself, taking an atom to be all the points that lie nearest to it. With touching spheres as the atoms, it would be −0.069 meV per magnetic atom, in place of −0.068.", "In its projected form, r²SCAN sees the spin density only along the direction that is being tested, so a tilt of the spins away from that direction has no exchange field.", "By the DFT code's own check, second variation's spin–orbit part may be off even in sign, through terms of higher order in the coupling or too coarse a k-mesh.", "The finest k-mesh has 5,400 points. The directions' energies are summed on it by tetrahedra, which have no smearing but converge more slowly with the k-mesh. The density, the spin and orbital moments and the elements' shares have a Gaussian smearing of 0.1 eV. The PAW data and the cutoff, of 627 eV, are the defaults of the DFT code.", "The remaining notes are on the crystal's structure and ground state.", "The magnetic order is undecided, since the lowest states are too close to rank with confidence."]}, "run_times": {"this_property": ["r²SCAN single point (16 atoms, 200 k-points, spin-polarised): 56 s on 8 vCPUs (Intel Xeon).", "NumPy and SciPy, dipolar sum over the spin density: 10 s on 8 vCPUs (Intel Xeon).", "r²SCAN single point with force-theorem magnetic anisotropy, continued from the converged state, 2 runs (16 atoms, 200 k-points, spin-polarised): 6.2 min (1,600-point k-mesh for the non-self-consistent bands) and 11 min (5,400-point k-mesh for the non-self-consistent bands) on 8 vCPUs (Intel Xeon).", "Together these used 2.5 vCPU-hours."]}}